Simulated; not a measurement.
{"formula": "Pd14CuSb", "space_group": "Amm2", "property": "Bader charges", "method": {"name": "r²SCAN, with Bader's analysis of the density", "program": "our DFT code", "known_error": "In our tests on over 100 crystals, our DFT code's and VASP's mean charges of an element differed by 0.01 e in the median, and by about 0.3 e at most, in perchlorates, where our DFT code's match a calculation with all the electrons."}, "notes": ["Sites are numbered by element in the order of the structure's list, and are given only where an element's atoms differ by 0.05 e or more.", "A Bader charge is not an oxidation state: in a salt it's usually smaller, and in an alloy it also counts how the atoms share the space.", "Our own script averages the atoms' charges, and gives any maximum of the density on a bond between two like atoms of a non-metal or metalloid to those atoms.", "Electrons between the atoms, as in an electride, count as an atom's unless the density has a maximum there.", "The values leave out spin–orbit coupling."], "caution": "The crystal's structure or ground state is in some doubt; see the notes after the results.", "values": {"mean_charges_e": {"Pd": -0.07, "Cu": 0.28, "Sb": 0.71}, "charges_of_unlike_sites_e": {"Pd1": -0.01, "Pd2": -0.04, "Pd3": -0.05, "Pd4": -0.04, "Pd5": -0.02, "Pd6": -0.16, "Pd7": -0.1}, "mean_basin_volumes_Å3": {"Pd": 15.2, "Cu": 11.4, "Sb": 16.1}}, "structure": {"cell": {"a": 9.052, "b": 5.616, "c": 9.48}, "sites": [["Pd", "2a", 0, 0, 0], ["Pd", "2a", 0, 0, 0.4987], ["Pd", "4c", 0.2466, 0, 0.6721], ["Pd", "4c", 0.25, 0, 0.1742], ["Pd", "4d", 0, 0.2492, 0.2504], ["Pd", "4e", 0.5, 0.2494, 0.6037], ["Pd", "8f", 0.2567, 0.2484, 0.4221], ["Cu", "2b", 0.5, 0, 0.3487], ["Sb", "2b", 0.5, 0, 0.85]], "relaxed_in": "r²SCAN", "starting_structure": "a calculated one from the Alexandria database"}, "ground_state": {"method": "r²SCAN", "program": "our DFT code", "energy_above_hull_meV_per_atom": 30, "magnetic_order": "ferromagnetic", "kind_of_order_is_decided_in_this_method": false}, "notes_on_the_results": {"notes": ["The remaining notes are on the crystal's structure and ground state.", "The magnetic order is undecided, since the lowest states are too close to rank with confidence. DFT often gives a metal weak moments that the real one lacks, so this one's may not be real."]}, "run_times": {"this_property": ["Our DFT code, r²SCAN single point with Bader charges (16 atoms, 960 k-points, spin-polarised): 4.4 min on 16 vCPUs (AMD EPYC)."]}}